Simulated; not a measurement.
{"formula": "NaLaP4O12", "space_group": "P2_1/c", "property": "band gap", "method": {"name": "HSE06, without phonons or spin–orbit coupling, but for the values that name the coupling", "program": "dft"}, "notes": ["HSE06's band edges were sought on its k-mesh, at points where the ground state's bands lie at or near their edges, and where its own levels pointed to a narrower gap. So a place that symmetry doesn't fix is usually taken from those bands, and is only rough.", "Coordinates of k are in the reciprocal axes of the conventional cell."], "structure": {"cell": {"a": 7.26, "b": 13.192, "c": 12.39, "beta": 125.45}, "sites": [["Na", "4e", 0.0664, 0.22, 0.0666], ["La", "4e", 0.4613, 0.2164, 0.9758], ["P", "4e", 0.005, 0.5988, 0.258], ["P", "4e", 0.1205, 0.6146, 0.735], ["P", "4e", 0.3355, 0.628, 0.1931], ["P", "4e", 0.4207, 0.0884, 0.6945], ["O", "4e", 0.0782, 0.5146, 0.7887], ["O", "4e", 0.082, 0.1437, 0.8985], ["O", "4e", 0.0953, 0.6216, 0.1703], ["O", "4e", 0.187, 0.6047, 0.4032], ["O", "4e", 0.1981, 0.164, 0.2914], ["O", "4e", 0.2133, 0.6901, 0.8436], ["O", "4e", 0.3095, 0.5795, 0.7149], ["O", "4e", 0.3107, 0.7102, 0.1029], ["O", "4e", 0.3372, 0.1599, 0.582], ["O", "4e", 0.3451, 0.523, 0.1316], ["O", "4e", 0.3514, 0.1075, 0.7848], ["O", "4e", 0.4792, 0.1333, 0.1629]], "relaxed_in": "r²SCAN", "starting_structure": "a calculated one from the Materials Project"}, "values": {"band_gap_eV": 7.72, "gap_type": "indirect, but nearly direct", "valence_top_at": "near k = (0.33, 0, −0.33)", "conduction_bottom_at": "Γ", "least_direct_gap_eV": 7.73, "least_direct_gap_at": "Γ", "band_gap_with_spin_orbit_eV": 7.63}, "ground_state": {"method": "r²SCAN", "program": "dft", "energy_above_hull_meV_per_atom": 0, "band_gap_eV": 6.1, "magnetic_order": "none"}, "notes_on_the_results": {"notes": ["At their nearest, the two edges' k-points lie 0.29 Å⁻¹ apart.", "The gap with spin–orbit coupling is HSE06's, less the 0.09 eV that the coupling takes from the gap in r²SCAN on this structure."], "on_the_method": {"known_error": "In our tests on 19 crystals other than halides to which it gave over 6 eV, HSE06 missed the measured gap, mostly an edge of absorption, by 0.65 eV on average, and was usually too narrow."}}, "run_times": {"this_property": ["HSE06 single point with band energies (72 atoms, 6 k-points, bands at 8 k-points): 44 s on 32 vCPUs (AMD EPYC).", "r²SCAN+SOC single point with band energies (72 atoms, 12 k-points, with a search for the band edges over many further k-points): 88 s on 16 vCPUs (AMD EPYC).", "Together these used 47 vCPU-minutes.", "Of these, the runs added for a study of the band edges with spin–orbit coupling (methods run: r²SCAN+SOC) used 23 vCPU-minutes.", "A calculation may also rest on runs that weren't added for it."]}}